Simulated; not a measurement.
{"title": "Sn dissolved in IrSi", "series": ["Guests in IrSi, between the sites", "Guests in IrSi, on the Ir site", "Guests in IrSi, on the Si site", "Sn in silicides, between the sites", "Sn in silicides, on a metal's site", "Sn in silicides, on a non-metal's site"], "method": "Plane-wave PAW DFT in our DFT code, in a neutral periodic cell of the ideal crystal, of fixed size, at 0 K, with no zero-point energy or spin–orbit coupling. The learned potential PET-OMat-S 1.0 proposed starting structures, and gives none of the values. r²SCAN relaxed them with quicker settings: a 2×2×2 k-mesh, a smearing of 0.2 eV, coarser grids, larger cores for a host's late metals, and plane waves that fade out around 390 eV. r²SCAN's energies are single points at those structures, on a 6×6×5 mesh (interpolated from a coarser one) with that cutoff at 570 eV and a search for lower electronic and magnetic states, and are extrapolated from a smearing of 0.1 eV to none. PBEsol, RPBE and optB86b-vdW gave single points on the coarse mesh, with spin only where r²SCAN has moments and with those structures stretched to each one's own lattice, and take r²SCAN's correction for the mesh.", "definitions": "A solution energy is that of putting one guest atom in the crystal, and is positive where that costs energy. The guest comes from white (β) Sn. A removed host atom goes to a reservoir at either of two limits. Each is where the host meets that pure element (face-centred cubic Ir; diamond-cubic Si) or, if that comes first, where the other element's vacancies cost nothing. Each method has its own limits, which are named as in r²SCAN. These are outer bounds, which ignore antisites, the host's other compounds and any that the guest would form. A relaxation volume is by how much the defect would swell the crystal at a fixed shape (which the bulk modulus also assumes), from the cell's pressure. The strain energy is roughly what that swelling would take off the solution energy, and hasn't been taken off. A route's highest saddle includes the making of any vacancy, and so is its activation energy in equilibrium, along its easiest direction. Routes and sites that aren't listed aren't compared, and may be lower.", "known_errors": "These solution energies haven't been checked against measurements. Interstitials' barriers in compounds haven't been checked against measurements. In compounds, activation energies were on average 51% off the measured ones, and 9 of 10 were too high. That misses our mark for the values. In tests, a final mesh 1.6 times as dense moved 9 solution energies by 0.03 eV on average (0.9% of their size, and 0.06 eV at most). Cells of twice the size moved 15 solution energies by 0.05 eV on average (1.4% of their size, and 0.19 eV at most). VASP in our DFT code's place moved 9 solution energies by 0.01 eV on average (0.3% of their size, and 0.03 eV at most).", "doubts": ["Some of these results are doubtful; see the notes after them."], "host": {"name": "IrSi", "structure": "MnP type", "space_group": "Pnma (62)", "r²SCAN lattice constants, Å": [5.54, 3.259, 6.265], "r²SCAN bulk modulus, GPa": 242, "supercell": "96 sites, at least 11.61 Å from their images", "formation energy, eV per atom": {"r²SCAN": -0.73, "PBEsol": -0.73, "RPBE": -0.66, "optB86b-vdW": -0.65}, "r²SCAN mean Bader charges, e": {"Ir": -1.32, "Si": 1.32}, "r²SCAN chemical potentials, in eV from the pure elements'": {"Ir-rich": {"Ir": 0.0, "Si": -1.46}, "Si-rich": {"Ir": -1.46, "Si": 0.0}}}, "sites": {"on the Ir site": {"solution energy, eV": {"against pure Ir": {"r²SCAN": 2.21, "PBEsol": 2.32, "RPBE": 2.12, "optB86b-vdW": 2.04}, "Ir-rich": {"r²SCAN": 2.21, "PBEsol": 2.32, "RPBE": 2.12, "optB86b-vdW": 2.04}, "Si-rich": {"r²SCAN": 0.75, "PBEsol": 0.87, "RPBE": 0.79, "optB86b-vdW": 0.74}}, "agreement": "r²SCAN, PBEsol, RPBE and optB86b-vdW put its value against pure Ir from 2.04 to 2.32 eV, a spread of 13% of r²SCAN's value.", "in r²SCAN": {"guest's nearest atoms' distances, Å": {"Si": [2.63, 2.7, 2.7, 2.74, 2.74, 3.04], "Ir": [2.69, 2.75, 2.8, 2.8, 3.26, 3.26]}, "guest's Bader charge, e": 0.75, "guest's Bader volume, Å³": 15.6, "guest's moment, μB": 0.0, "relaxation volume, Å³": 10.8, "those distances in the perfect crystal, Å": {"Si": [2.4, 2.4, 2.44, 2.46, 2.56, 2.56], "Ir": [2.83, 2.83, 3.04, 3.04]}, "guest's distance from the site, Å": 0.22, "largest move of a host atom, Å": 0.39, "strain energy of the fixed cell, eV": 0.06, "atoms around the guest (x y z from it, Å)": "Si -1.98 0.00 -1.72; Ir 2.59 0.00 0.74; Si 1.89 1.78 -0.72; Si 1.89 -1.78 -0.72; Si -1.10 1.80 1.75; Si -1.09 -1.80 1.75; Ir -2.63 -0.01 0.77; Ir 0.00 1.56 -2.32; Ir 0.00 -1.56 -2.32; Si 1.26 0.00 2.76; Ir 0.01 3.25 0.21; Ir 0.01 -3.26 0.21"}}, "on the Si site": {"solution energy, eV": {"against pure Si": {"r²SCAN": 1.37, "PBEsol": 1.51, "RPBE": 1.43, "optB86b-vdW": 1.37}, "Ir-rich": {"r²SCAN": -0.09, "PBEsol": 0.05, "RPBE": 0.1, "optB86b-vdW": 0.07}, "Si-rich": {"r²SCAN": 1.37, "PBEsol": 1.51, "RPBE": 1.43, "optB86b-vdW": 1.37}}, "agreement": "r²SCAN, PBEsol, RPBE and optB86b-vdW put its value against pure Si from 1.37 to 1.51 eV, a spread of 10% of r²SCAN's value.", "in r²SCAN": {"guest's nearest atoms' distances, Å": {"Ir": [2.6, 2.6, 2.63, 2.66, 2.66, 2.69], "Si": [2.81, 2.82, 3.32, 3.32]}, "guest's Bader charge, e": 0.93, "guest's Bader volume, Å³": 14.6, "guest's moment, μB": 0.0, "relaxation volume, Å³": 8.7, "those distances in the perfect crystal, Å": {"Ir": [2.4, 2.4, 2.44, 2.46, 2.56, 2.56], "Si": [2.71, 2.71]}, "guest's distance from the site, Å": 0.17, "largest move of a host atom, Å": 0.31, "strain energy of the fixed cell, eV": 0.04, "atoms around the guest (x y z from it, Å)": "Ir -1.08 -1.92 1.38; Ir -1.08 1.92 1.38; Ir 1.80 -0.01 -1.93; Ir 1.77 -1.84 0.76; Ir 1.77 1.84 0.76; Ir -1.05 0.00 -2.48; Si -2.06 1.66 -0.96; Si -2.06 -1.66 -0.96; Si 0.00 3.32 -0.21; Si 0.00 -3.32 -0.21; Si 2.69 0.00 2.10; Si -2.72 0.00 2.11"}}, "added, as an interstitial": {"solution energy, eV": {"r²SCAN": 2.74, "PBEsol": 2.99, "RPBE": 2.74, "optB86b-vdW": 2.76}, "in r²SCAN": {"form": "The guest is on a site of Si, 0.19 Å from its centre. An atom of Si (5.3 Å from the guest) lies off the sites, 2.3 Å from an atom of Si.", "guest's nearest atoms' distances, Å": {"Ir": [2.62, 2.62, 2.63, 2.65, 2.65, 2.68], "Si": [2.83, 2.83, 3.32, 3.32, 3.33]}, "guest's Bader charge, e": 0.96, "guest's Bader volume, Å³": 14.4, "guest's moment, μB": 0.0, "relaxation volume, Å³": 23.8, "atoms around the guest (x y z from it, Å)": "Ir -1.09 1.94 -1.40; Ir -1.09 -1.94 -1.39; Ir 1.74 0.00 1.96; Ir 1.76 -1.85 -0.72; Ir 1.76 1.85 -0.72; Ir -1.11 0.00 2.45; Si -2.09 1.66 0.96; Si -2.09 -1.66 0.96; Si -2.46 0.00 -1.96; Si -0.01 3.31 0.22; Si -0.01 -3.32 0.22; Si 2.63 0.00 -2.04", "strain energy of the fixed cell, eV": 0.31}}}, "compared": {"Ir-rich": {"lowest of these sites": {"r²SCAN": "Si site", "PBEsol": "Si site", "RPBE": "Si site", "optB86b-vdW": "Si site"}, "each route's highest saddle over the guest on its lowest site, eV": {"as an interstitial": {"r²SCAN": 5.27, "PBEsol": 5.12, "RPBE": 4.75, "optB86b-vdW": 4.94}, "by Si vacancies": {"PBEsol": 3.38, "RPBE": 2.89, "optB86b-vdW": 3.22}}, "lowest of these routes": {"r²SCAN": "by Si vacancies", "PBEsol": "by Si vacancies", "RPBE": "by Si vacancies", "optB86b-vdW": "by Si vacancies"}}, "Si-rich": {"lowest of these sites": {"r²SCAN": "Ir site", "PBEsol": "Ir site", "RPBE": "Ir site", "optB86b-vdW": "Ir site"}, "each route's highest saddle over the guest on its lowest site, eV": {"as an interstitial": {"r²SCAN": 4.43, "PBEsol": 4.31, "RPBE": 4.06, "optB86b-vdW": 4.27}, "by Si vacancies": {"r²SCAN": 5.23, "PBEsol": 5.47, "RPBE": 4.85, "optB86b-vdW": 5.14}}, "lowest of these routes": {"r²SCAN": "as an interstitial", "PBEsol": "as an interstitial", "RPBE": "as an interstitial", "optB86b-vdW": "as an interstitial"}}}, "notes_on_the_results": {"doubts": ["The route by Si vacancies has doubts, which its own record lists."]}, "run_times": ["r²SCAN relaxation of the perfect supercell, in our DFT code (96 atoms): 40 s on 16 vCPUs (AMD EPYC).", "r²SCAN single points at the full cutoff, on the fine mesh with a search for lower electronic states, and on the coarse mesh, in our DFT code, 8 runs (96 to 97 atoms): 28 to 50 s each on one H100.", "single points in PBEsol, RPBE, optB86b-vdW, in our DFT code, 4 runs (96 to 97 atoms): 11 to 25 s each on one H100.", "relaxations of a reference crystal or molecule in each functional, in our DFT code, 8 runs (1 to 8 atoms): 8 to 105 s each on 8 vCPUs (AMD EPYC).", "a search for single sites' forms with the learned potential PET-OMat-S 1.0, which only proposes structures, 2 runs (96 atoms): 69 to 78 s each on 4 vCPUs (AMD EPYC).", "r²SCAN relaxations of one site, in our DFT code, 2 runs (96 atoms): 70 to 85 s each on 8 vCPUs (Intel Xeon 6975P-C).", "a search for forms and paths with the learned potential PET-OMat-S 1.0, which only proposes structures, 2 runs (97 atoms): 1,925 to 2,686 s each on 8 vCPUs (AMD EPYC).", "a stretch of the search for the lowest path, which is many r²SCAN relaxations and elastic bands, in our DFT code, 2 runs (97 atoms): 445 to 505 s each on one H100."]}